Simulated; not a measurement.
{"film": "amorphous In₂O₃", "defect": "an oxygen vacancy", "method": "Plane-wave PAW DFT in VASP 6.6.1, with the potentials In_d, Ga_d_GW, Zn, O and H, at 450 eV, in a periodic amorphous cell of about 72 metal atoms, made self-consistent at the one k-point (¼, ¼, ¼). Each run begins with a rough one in PBEsol, which in a charged cell gives a BRMIX warning, as it starts from neutral atoms. Every run is a single point at a structure that r²SCAN relaxed in our DFT code, in a cell that a learned potential had quenched. A defect's structure is a minimum from a search about one site. It needn't be the lowest there, nor its charge the stable one. The cell has one defect for about 100 O, and a uniform background cancels any charge. Its O are matched to the perfect film's by the least movement, which also names any vacant site, and a distance from the defect is from the nearest of that site and its H. r²SCAN and LAK are meta-GGAs, and HSE06 is a screened hybrid. A hyperfine coupling, as ESR or ENDOR sees it, is between the cell's one unpaired electron and a nucleus, with the atoms at rest, scalar relativity and no spin–orbit coupling. It has an isotropic (Fermi contact) part and a dipolar one, and its principal values include both. The core's polarisation is included for O, and left out for the metals. The nuclear g-factors are 5.586 for ¹H, −0.758 for ¹⁷O, 1.231 for ¹¹⁵In, 1.344 for ⁶⁹Ga and 0.350 for ⁶⁷Zn, from PySCF's table. An atom's spin is that within its own sphere, so the atoms' spins add up to less than one, and H's small sphere holds only about 37% of a neutral H atom's. The spread is the share of the atoms over which the spin lies, by the participation ratio of their spins' sizes. The pattern's standard deviation is that in field of all the ESR lines together, resolved splittings included, from the couplings of all the cell's In, Ga and H, taken as those isotopes, over all directions, at a g of 2 and in a much greater field. It isn't one line's width, and where one nucleus gives most of it, ESR may see separate lines. In, Ga and Zn count as bonded to O within 2.65, 2.35 and 2.5 Å, and to H within 2.45, 2.2 and 2.25, and H to O within 1.3.", "film's_making": "The film is modelled by 7 cubic, periodic and stoichiometric cells of 180 atoms, with no surface and no hydrogen of their own. A learned potential cooled each from a melt, at 30 K/ps from 1,900 to 700 K, at no pressure. Most compositions were cooled more slowly, but those like this one then tend to crystallise. 5 more of this film's cells were dropped for beginning to crystallise. r²SCAN relaxed the cells to zero pressure, though a cube keeps a shear stress of about 1 GPa, and aged them: it put a vacancy (neutral, and +2) or a proton at each O, or a hydride beside each metal atom, relaxed, undid that and relaxed again, and kept any form that was over 0.04 eV lower with no O–O or metal–metal bond. A wider search can still find lower ones. A sputtered or ALD film isn't made so, and its structure may differ.", "known_errors": "Such a form is almost never the stable one, and many sites have none. Of about 2,100, 99% lay over the mean of the two neighbouring charges in HSE06, and a neutral H atom by 1.7 to 3.2 eV. In eight small radicals in r²SCAN, each element's largest principal values were on average within 3% of those of PySCF with all electrons. In another, whose spin lies in a p orbital of O, r²SCAN's isotropic part there was 50% too large, and HSE06's 4%. At a Zn with spin in its d shell, the core's term that is left out can exceed the isotropic coupling. In six defects' cells in r²SCAN, four k-points moved the largest isotropic coupling by at most 3%, though in three the gap closed, so a larger cell, which wasn't tried, might not hold the electron so. LAK's and HSE06's values are at r²SCAN's structure, and would differ at their own. No second code has repeated a film.", "lab_check": "Against the largest principal values at ten nuclei, of interstitial Zn in ZnSe, H in CaF₂, muonium in MgO and the radicals ZnH, GaO and InO, HSE06's median miss was 5%, with eight within 30%, which passes our bars of 15% and three quarters. r²SCAN's was 5%, and LAK's 6%. But the only Ga and In among them, in GaO and InO, were 46 and 68% too small in HSE06, 30 and 44% in r²SCAN, and 10 and 12% in LAK. We found no measured coupling of a vacancy, or in a film.", "series": "Hyperfine couplings: oxygen vacancies in amorphous In₂O₃", "cell": {"name": "cell 6, site 162", "atoms_with_no_defect": "In72 O108", "side_Å": 13.45, "film's_density_g/cm³": 6.77}, "charge": "+1", "metals_about_the_vacant_site_in_the_perfect_film": "In4", "atoms_within_4_Å_of_the_defect_or_described_below,_by_their_numbers_in_this_cell,_xyz_in_Å": "the vacant site: 0.00 0.00 0.00; In 53: 1.22 -0.72 -1.42; In 18: -1.68 0.24 -1.48; In 17: -1.25 -1.46 1.40; O 157: 2.61 0.46 -0.18; In 40: 1.70 1.61 1.55; O 100: 0.59 -2.35 1.46; O 105: -2.41 -1.57 -0.38; O 90: -2.45 1.79 -0.30; O 122: 1.06 0.08 2.86; O 151: -0.64 -0.93 -2.89; O 112: -2.04 0.15 2.38; O 162: -0.15 2.32 2.12; O 124: -0.69 1.93 -2.42; O 132: 1.76 0.04 -3.28; O 120: 1.99 -2.52 -2.10; O 136: 2.00 3.36 0.19; In 50: -0.62 1.02 3.78; In 7: -2.13 -1.74 -4.27", "about_this_form": ["In r²SCAN this form's highest filled level lies over the conduction edge or within 0.6 eV of it, so in a larger cell the band may take its electrons."], "electrons": "one more than O²⁻, OH⁻, H⁻ and H₂ need", "spin's_spread": {"r²SCAN": 0.052, "LAK": 0.046, "HSE06": 0.041}, "atom_with_the_most_spin_in_its_sphere": {"r²SCAN": "In 53", "LAK": "In 53", "HSE06": "In 53"}, "nuclei,_which_are_any_H_and_the_atoms_with_the_most_spin_or_contact_density": [{"nucleus": "¹¹⁵In of atom 53", "neighbours": "O at 2.08, 2.08, 2.21 and 2.37 Å; nearest metal In at 3.06 Å", "from_the_defect_Å": 2.01, "in_the_perfect_film": "O at 2.06, 2.06, 2.06, 2.21 and 2.36 Å; nearest metal In at 3.10 Å", "moved_from_there_Å": 0.05, "spin_in_s,_p_and_d": {"r²SCAN": "0.107 0.066 0.002", "LAK": "0.118 0.076 -0.001", "HSE06": "0.127 0.067 0.004"}, "isotropic_coupling_MHz": {"r²SCAN": 3306, "LAK": 3406, "HSE06": 3590}, "principal_values_MHz": {"r²SCAN": [3237, 3242, 3439], "LAK": [3327, 3336, 3554], "HSE06": [3515, 3521, 3734]}}, {"nucleus": "¹⁷O of atom 151", "neighbours_(and_how_many_O_each_metal_has)": "In at 2.11 Å (5 O), In at 2.19 Å (6 O), In at 2.31 Å (6 O), In at 2.37 Å (4 O)", "from_the_defect_Å": 3.1, "in_the_perfect_film": "In at 2.16 Å (6 O), In at 2.18 Å (6 O), In at 2.26 Å (6 O), In at 2.36 Å (5 O)", "moved_from_there_Å": 0.11, "spin_in_s,_p_and_d": {"r²SCAN": "0.008 0.078 0.000", "LAK": "0.008 0.081 0.000", "HSE06": "0.009 0.081 0.000"}, "isotropic_coupling_MHz": {"r²SCAN": -69, "LAK": -73, "HSE06": -74}, "principal_values_MHz": {"r²SCAN": [-53, -54, -99], "LAK": [-59, -59, -102], "HSE06": [-57, -58, -107]}}, {"nucleus": "¹⁷O of atom 157", "neighbours_(and_how_many_O_each_metal_has)": "In at 2.20 Å (5 O), In at 2.21 Å (4 O), In at 2.24 Å (5 O), In at 2.27 Å (5 O)", "from_the_defect_Å": 2.66, "in_the_perfect_film": "In at 2.16 Å (5 O), In at 2.17 Å (5 O), In at 2.21 Å (5 O), In at 2.22 Å (6 O)", "moved_from_there_Å": 0.17, "spin_in_s,_p_and_d": {"r²SCAN": "0.008 0.048 0.000", "LAK": "0.008 0.055 0.000", "HSE06": "0.009 0.047 0.000"}, "isotropic_coupling_MHz": {"r²SCAN": -72.5, "LAK": -74.4, "HSE06": -77.1}, "principal_values_MHz": {"r²SCAN": [-63.3, -63.6, -90.6], "LAK": [-64.9, -65.3, -93.0], "HSE06": [-67.6, -67.9, -96.0]}}, {"nucleus": "¹¹⁵In of atom 18", "neighbours": "O at 2.09, 2.11, 2.16, 2.17 and 2.24 Å; nearest metal In at 3.06 Å", "from_the_defect_Å": 2.25, "in_the_perfect_film": "O at 2.13, 2.16, 2.16, 2.19, 2.19 and 2.32 Å; nearest metal In at 3.10 Å", "moved_from_there_Å": 0.2, "spin_in_s,_p_and_d": {"r²SCAN": "0.009 0.014 0.010", "LAK": "0.008 0.015 0.011", "HSE06": "0.012 0.015 0.010"}, "isotropic_coupling_MHz": {"r²SCAN": 279, "LAK": 233, "HSE06": 313}, "principal_values_MHz": {"r²SCAN": [254, 258, 324], "LAK": [205, 209, 285], "HSE06": [286, 290, 364]}}, {"nucleus": "¹¹⁵In of atom 7", "neighbours": "O at 2.09, 2.13, 2.15, 2.19, 2.24 and 2.47 Å; nearest metal In at 3.27 Å", "from_the_defect_Å": 5.08, "in_the_perfect_film": "O at 2.09, 2.10, 2.17, 2.18, 2.27 and 2.53 Å; nearest metal In at 3.22 Å", "moved_from_there_Å": 0.09, "spin_in_s,_p_and_d": {"r²SCAN": "0.003 0.003 0.002", "LAK": "0.003 0.003 0.002", "HSE06": "0.004 0.003 0.002"}, "isotropic_coupling_MHz": {"r²SCAN": 103, "LAK": 94, "HSE06": 105}, "principal_values_MHz": {"r²SCAN": [98, 100, 112], "LAK": [88, 89, 103], "HSE06": [99, 100, 115]}}, {"nucleus": "¹¹⁵In of atom 17", "neighbours": "O at 2.04, 2.05, 2.07 and 2.14 Å; nearest metal In at 3.38 Å", "from_the_defect_Å": 2.38, "in_the_perfect_film": "O at 2.07, 2.09, 2.17, 2.21 and 2.23 Å; nearest metal In at 3.25 Å", "moved_from_there_Å": 0.23, "spin_in_s,_p_and_d": {"r²SCAN": "0.003 0.001 0.003", "LAK": "0.002 0.000 0.003", "HSE06": "0.004 0.002 0.003"}, "isotropic_coupling_MHz": {"r²SCAN": 100, "LAK": 51, "HSE06": 95}, "principal_values_MHz": {"r²SCAN": [94, 96, 109], "LAK": [46, 47, 62], "HSE06": [89, 90, 106]}}], "ESR_pattern's_standard_deviation_mT": {"whole": {"r²SCAN": 341.5, "LAK": 351.0, "HSE06": 370.7}, "without_the_nucleus_that_adds_most": {"r²SCAN": 38.6, "LAK": 30.8, "HSE06": 40.0}}, "run_times": ["r²SCAN single point with spin, and hyperfine couplings, in VASP (179 atoms): 1,846 s on 16 vCPUs (Intel Xeon).", "LAK single point with spin, and hyperfine couplings, in VASP (179 atoms): 2,253 s on 16 vCPUs (Intel Xeon).", "HSE06 single point with spin, and hyperfine couplings, in VASP (179 atoms): 3,268 s on 32 vCPUs (Intel Xeon)."]}